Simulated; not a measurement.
{"formula": "Ag5In2Ga2", "space_group": "C2/m", "property": "optical response and colour of a metal", "method": {"name": "r²SCAN", "program": "dft", "known_error": "In our tests on 21 metals, its reflectance near 633 nm missed the measured one by 4 percentage points in the median, but by 19 to 28 in copper, TiN and AuAl₂, and in an earlier test by 38 in VN."}, "notes": ["The spectrum is that of independent particles, without local fields or spin–orbit coupling. The free electrons' damping isn't calculated, but taken as 0.1 eV. The transitions between bands are smeared by 0.1 eV, and their lifetimes, which would smooth peaks and dips, are left out.", "A reflectance is a flat surface's at normal incidence, and the colour is that of its mirror reflection in daylight. They and ε are means over polarisations. The film is free-standing and has that mean ε, and the sunlight is AM1.5G. The sphere is far smaller than the wavelength, and a value for a range is a mean over photon energy.", "r²SCAN puts the filled d bands of Ag too high, so any transitions from them begin too low, in a true metal by some tenths of an eV.", "The lowest plasmon is taken as the first energy at which ε₁ rises through zero with an ε₂ under 2, or under 5 if that zero is sharp. The strongest peak of energy loss can lie far higher. Over 8 eV ε₁ often grazes zero, so the plasmon can be many eV wide, and another zero could have counted. Its energy hasn't been tested against measurement."], "structure": {"cell": {"a": 14.322, "b": 4.838, "c": 4.991, "beta": 94.7}, "sites": [["Ag", "2a", 0, 0, 0], ["Ag", "4i", 0.1011, 0, 0.5161], ["Ag", "4i", 0.3011, 0, 0.6384], ["In", "4i", 0.4235, 0, 0.2007], ["Ga", "4i", 0.2045, 0, 0.087]], "relaxed_in": "r²SCAN", "starting_structure": "a calculated one from the Alexandria database"}, "values": {"unscreened_plasma_energy_of_free_electrons_eV": 6.59, "least_unscreened_plasma_energy_over_polarisations_eV": 6.16, "polarisation_of_plasmon_and_onset": "in the direction in which the crystal conducts best", "lowest_plasmon_eV": 10.13, "interband_onset_eV": null, "reflectance_percent": {"450 nm": 74, "550 nm": 73, "633 nm": 72, "650 nm": 72}, "permittivity_at_633_nm": {"ε1": -17, "ε2": 23}, "interband_ε2": {"0.5 eV": 89, "0.75 eV": 67, "1 eV": 48, "1.25 eV": 34, "1.5 eV": 31, "2 eV": 22, "3 eV": 9.9, "5 eV": 3.0}, "plasmonic_quality_−ε1/ε2_at_633_nm": 0.73, "colour_CIELAB": {"L*": 88, "a*": 0, "b*": -1, "C*": 1}, "sunlight_absorbed_by_an_opaque_piece_percent": 24, "daylight_through_a_10_nm_film_percent": 18, "width_of_hyperbolic_range_eV": 0.0, "absorption_of_a_small_sphere_in_water_um2_per_um3": {"400 to 700 nm": 10, "700 to 1350 nm": 3.1}, "mean_interband_ε2_from_800_to_2500_nm": 50}, "ground_state": {"method": "r²SCAN", "program": "dft", "energy_above_hull_meV_per_atom": 61, "magnetic_order": "none"}, "notes_on_the_results": {"notes": ["The free electrons' plasma energy is 6.59 eV (7.2 along b, 6.3 at 21° from a and 6.2 at 26° from c). The plasmon is given for light polarised in the direction in which the crystal conducts best. With the transitions between bands, the lowest plasmon lies at 10.13 eV, where that polarisation's ε₁ rises through zero and ε₂, with the free electrons' part, is 1.2.", "For light polarised in the direction in which the crystal conducts best, the ε₂ of the transitions between bands is already over 1 at 0.3 eV, the lowest energy that is looked at, so no onset is given. A clear window, in which it stays under 1 just above the plasmon, is looked for only where the plasmon lies under 5 eV.", "At 633 nm, by axis, ε is −26 + 18i along b, −18 + 25i at 24° from a and −5.9 + 25i at 19° from c. Depending on the polarisation, the reflectance runs from 64 to 81%, a contrast of 18 points by the unrounded values.", "The absorption of a small sphere of it in water has no strong, clear peak between 0.5 and 5 eV, but rises to 181 μm² per μm³ by 5 eV. The sphere's plasmon needs ε₁ near −3.5 and a small ε₂."]}, "run_times": {"this_property": ["r²SCAN single point with independent-particle optics (9 atoms, 378 k-points, 189-point k-mesh for the optics, 126 bands, k·p interpolation between the k-points): 2.4 min on 4 vCPUs (AMD EPYC)."]}}